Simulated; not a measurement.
{"material": "amorphous SiO₂/largely crystalline HfO₂ with an oxide layer of 75% Ge and 25% Pa", "family": "dipole layers between amorphous silica and largely crystalline hafnia", "design": {"dopant": "Pa", "codopant": "Ge", "share": 75}, "added_cations_1e14_per_cm2": {"Ge": 5.44, "Pa": 1.81}, "method": "Learned potentials made this structure. NEP89 quenched the two films, and PET-MAD relaxed them, and then, with every mass set to 25 u, melted the middle of the stack at 5000 K, held it at 3200 K for 4.5 ps, cooled it to 1400 K in 9 ps and then to 100 K, and relaxed it. r²SCAN at 500 eV (PAW, Γ point, dipole correction) then relaxed it for up to 12 steps, towards 0.12 eV/Å. Atoms tagged 0 stayed where the potentials put them, and those tagged 2 moved as one body. The undoped stacks' and crystalline oxides' values were calculated beforehand in the DFT code, with the same PAW files. A threshold shift is the vacuum step of a blank, which is the same stack with a layer of HfO₂, less this stack's.", "check_against_measurements": "This method missed its check: for six elements, differences between mean shifts were 0.32 V off, where 0.25 was allowed and predicting no change gives 0.44. That supports a large change's direction, and not its size. The other quantities are unchecked. No measured shift was compared for Ge. No measured shift was compared for Pa.", "limits": "There is no silicon channel, gate metal or fixed charge, and the layer was put at the interface by hand. The potentials have no explicit long-range electrostatics. PET-MAD's energies favour large dipoles more than r²SCAN's do, so it probably exaggerates differences between layers. The slab's free faces can set its gap. The melt's height is fixed by an assumed volume for each oxide, which the added thickness mostly repeats.", "note": "This is one small glass. Its step scatters from glass to glass by 0.6 to 1.2 V, depending on the layer, so only the mean of many is a prediction. A state's shares are as the DFT code divides it among the atoms, and another division would give other shares.", "zero_of_the_shifts": "The blank only adds HfO₂ to HfO₂, which should shift nothing, yet its vacuum step lies 0.26 ± 0.05 V from that of the stack with no layer, for an unknown cause. So the zero of these shifts is unsure by about that much, and those from the blank were mostly more negative than the measured ones. This layer's mean shift is negative from the blank and positive from the stack with no layer, so the calculation doesn't show which way it moves a threshold.", "threshold_shift_of_all_cells_V": {"mean": -0.126, "standard_error": 0.066, "cells": 125, "mean_from_the_stack_with_no_layer": 0.135}, "left_out_of_the_mean_because": "the gap was under 0.2 eV", "r2SCAN": {"vacuum_step_hafnia_less_silica_eV": -3.3, "slab_gap_eV": 0.044, "highest_filled_state_shares": {"Si": 0.06, "O": 0.94, "Hf": 0.0, "Pa": 0.0, "Ge": 0.0}, "lowest_empty_state_shares": {"Si": 0.0, "O": 0.11, "Hf": 0.02, "Pa": 0.87, "Ge": 0.01}, "threshold_shift_V": 1.387, "largest_force_left_eV_per_angstrom": 0.1, "dopants": {"Ge": {"effective_coordination_number": 4.08, "oxygen_bond_angstrom": 1.769, "share_of_its_oxygens_on_Si": 0.18, "share_of_its_oxygens_on_Hf": 0.59}, "Pa": {"effective_coordination_number": 5.35, "oxygen_bond_angstrom": 2.177, "share_of_its_oxygens_on_Si": 0.09, "share_of_its_oxygens_on_Hf": 0.55}}, "Si_O_Si_bridges": 42, "oxygens_on_one_Si": 12, "O_O_bonds": 0}, "structure_from_the_learned_potentials": {"cell_angstrom": [10.5, 10.5, 29.0], "elements": "Si Si O O O O Si Si O Si Si Si O O Si O O O O O Si Si Si O Si Si O O Si Si O Si O O O O O Si Si O O O O O O O O O O O Si O Si O O O Si O O O Si O O O O O O O O Si Si O O O O O O O O Hf Hf O Hf Hf O O Hf O O Hf Hf O O O Hf O O O O O O O Hf O O Hf Hf Hf Hf O O Hf Hf O O O Hf Hf O O O O O O Hf O O Hf Hf O O O O Hf O O Hf O O O Hf O Hf O Pa O O O O O Ge O O Ge Ge O O O Ge Pa O O Ge O O Ge O O O", "tags": "0101000101110111110101010110000011101111000110111011010110100001100110101222221122222221122112121212111111122221122122211121221212122111112211111111111111111111111111111", "positions_angstrom": [[0.085, 1.847, 6.142], [0.74, 7.584, 8.536], [5.733, 1.923, 8.804], [10.46, 0.213, 13.996], [9.48, 2.924, 5.51], [9.494, 8.159, 6.082], [8.336, 3.964, 6.137], [0.593, 0.069, 12.502], [6.788, 7.422, 5.852], [3.307, 4.258, 10.843], [6.927, 1.996, 9.914], [5.777, 0.934, 12.65], [6.843, 3.628, 5.563], [4.841, 4.287, 11.436], [3.648, 9.466, 12.767], [3.343, 6.35, 13.469], [3.517, 8.232, 11.733], [10.357, 9.392, 11.721], [8.656, 5.58, 6.033], [6.263, 5.749, 9.536], [0.212, 9.227, 6.433], [0.485, 3.028, 11.327], [4.4, 2.756, 8.409], [3.17, 6.083, 16.225], [8.275, 7.118, 6.513], [6.743, 7.285, 9.21], [2.11, 10.053, 12.998], [4.267, 8.167, 5.07], [3.259, 9.254, 5.82], [3.869, 7.798, 8.189], [1.657, 8.867, 5.709], [5.261, 3.991, 5.824], [8.229, 9.79, 15.723], [5.463, 5.029, 14.51], [1.205, 7.205, 12.437], [4.216, 2.88, 5.199], [4.526, 0.109, 12.061], [1.665, 0.137, 19.46], [10.472, 7.782, 11.576], [3.473, 3.485, 9.467], [1.594, 2.156, 5.592], [10.28, 0.24, 5.946], [2.362, 7.375, 8.617], [5.289, 8.063, 9.079], [0.535, 1.419, 11.653], [8.092, 7.309, 8.134], [8.328, 1.571, 9.248], [2.063, 3.459, 11.487], [7.147, 3.515, 10.38], [3.715, 9.208, 7.391], [6.286, 4.773, 10.819], [7.319, 7.832, 10.67], [5.203, 6.975, 5.749], [2.891, 5.822, 10.868], [8.313, 3.641, 7.718], [10.32, 3.834, 12.58], [7.642, 7.037, 12.035], [0.012, 2.103, 7.743], [0.158, 6.432, 7.641], [4.516, 6.73, 7.189], [3.172, 1.799, 5.87], [5.078, 5.465, 5.124], [3.427, 1.845, 7.48], [0.148, 7.448, 10.051], [10.17, 3.318, 9.947], [3.462, 0.288, 5.313], [4.916, 3.97, 7.436], [5.564, 5.09, 17.069], [6.631, 1.26, 11.337], [9.313, 2.744, 8.611], [2.728, 6.861, 12.08], [0.502, 9.185, 8.051], [8.366, 9.596, 20.312], [4.255, 4.301, 22.117], [1.779, 2.545, 23.875], [4.588, 6.05, 23.929], [9.838, 2.543, 23.929], [1.779, 6.048, 23.875], [7.125, 5.499, 11.999], [9.462, 5.746, 18.721], [3.145, 9.547, 22.402], [7.028, 9.549, 23.873], [5.733, 7.796, 23.503], [0.481, 4.292, 23.504], [4.255, 0.798, 22.118], [1.728, 7.798, 21.916], [0.48, 7.794, 23.503], [5.452, 7.392, 18.908], [8.736, 7.624, 18.37], [0.484, 0.793, 23.504], [8.396, 9.546, 22.402], [5.768, 1.874, 18.693], [2.989, 3.738, 14.398], [9.508, 0.795, 22.117], [5.934, 9.278, 15.408], [6.978, 7.794, 21.916], [0.711, 6.7, 17.832], [1.779, 9.546, 23.875], [3.036, 7.704, 18.335], [7.029, 6.049, 23.876], [2.97, 0.907, 15.129], [4.744, 9.753, 16.822], [3.894, 2.358, 18.483], [7.804, 2.679, 20.311], [7.979, 5.138, 15.129], [1.541, 7.623, 19.711], [1.686, 4.249, 19.846], [3.144, 6.05, 22.402], [5.73, 0.796, 23.504], [4.587, 9.546, 23.929], [7.026, 2.546, 23.874], [9.045, 9.617, 17.742], [7.142, 8.05, 19.744], [9.838, 6.044, 23.927], [1.728, 4.297, 21.919], [5.645, 9.731, 20.134], [8.394, 2.544, 22.403], [8.395, 6.044, 22.401], [4.585, 2.55, 23.93], [0.57, 9.41, 19.101], [0.856, 1.536, 19.328], [0.54, 5.61, 15.305], [9.505, 4.292, 22.118], [2.932, 4.174, 18.218], [3.145, 2.549, 22.402], [6.978, 0.796, 21.917], [7.832, 4.467, 18.376], [5.73, 4.298, 23.505], [10.292, 2.149, 17.65], [6.975, 4.298, 21.919], [7.95, 5.979, 20.268], [1.728, 0.799, 21.917], [9.506, 7.795, 22.115], [4.229, 5.843, 18.381], [2.884, 5.951, 20.172], [2.721, 9.512, 20.236], [7.105, 0.716, 19.727], [2.968, 0.512, 18.404], [4.256, 7.798, 22.115], [9.838, 9.544, 23.928], [4.376, 9.236, 18.662], [5.332, 4.554, 19.607], [1.361, 10.323, 15.336], [8.714, 1.016, 18.364], [9.976, 3.829, 14.655], [6.932, 7.518, 13.442], [5.168, 2.115, 13.618], [4.393, 9.087, 14.142], [3.043, 2.714, 20.28], [9.219, 7.07, 12.298], [6.725, 6.279, 14.709], [1.482, 8.381, 15.645], [8.696, 2.161, 13.985], [7.004, 4.282, 20.014], [8.026, 0.8, 14.791], [0.13, 0.2, 16.839], [6.816, 1.482, 15.905], [7.078, 9.564, 18.167], [1.467, 6.753, 16.236], [6.731, 3.501, 16.59], [8.867, 3.127, 16.52], [0.093, 3.978, 18.59], [3.738, 5.278, 14.729], [4.499, 2.706, 16.453], [0.28, 6.03, 20.191], [3.903, 2.303, 14.848], [0.72, 2.584, 15.868], [6.275, 7.428, 15.928], [6.753, 0.044, 13.681]]}, "structure_after_r2SCAN": {"cell_angstrom": [10.5, 10.5, 29.0], "elements": "Si Si O O O O Si Si O Si Si Si O O Si O O O O O Si Si Si O Si Si O O Si Si O Si O O O O O Si Si O O O O O O O O O O O Si O Si O O O Si O O O Si O O O O O O O O Si Si O O O O O O O O Hf Hf O Hf Hf O O Hf O O Hf Hf O O O Hf O O O O O O O Hf O O Hf Hf Hf Hf O O Hf Hf O O O Hf Hf O O O O O O Hf O O Hf Hf O O O O Hf O O Hf O O O Hf O Hf O Pa O O O O O Ge O O Ge Ge O O O Ge Pa O O Ge O O Ge O O O", "tags": "0101000101110111110101010110000011101111000110111011010110100001100110101222221122222221122112121212111111122221122122211121221212122111112211111111111111111111111111111", "positions_angstrom": [[0.085, 1.847, 6.142], [0.733, 7.547, 8.473], [5.733, 1.923, 8.804], [10.276, 0.241, 13.872], [9.48, 2.924, 5.51], [9.494, 8.159, 6.082], [8.336, 3.964, 6.137], [0.481, 0.156, 12.401], [6.788, 7.422, 5.852], [3.316, 4.345, 10.832], [6.912, 2.064, 9.915], [5.641, 1.131, 12.622], [6.843, 3.628, 5.563], [4.833, 4.4, 11.468], [3.526, 9.634, 12.686], [3.378, 6.592, 13.393], [3.416, 8.425, 11.624], [10.358, 9.482, 11.536], [8.656, 5.58, 6.033], [6.26, 5.806, 9.54], [0.212, 9.227, 6.433], [0.466, 3.152, 11.292], [4.4, 2.756, 8.409], [3.101, 6.37, 16.161], [8.275, 7.118, 6.513], [6.74, 7.33, 9.168], [1.99, 10.194, 12.978], [4.267, 8.167, 5.07], [3.259, 9.254, 5.82], [3.869, 7.798, 8.189], [1.657, 8.867, 5.709], [5.261, 3.991, 5.824], [8.082, 10.031, 15.705], [5.378, 5.196, 14.536], [1.178, 7.304, 12.37], [4.216, 2.88, 5.199], [4.379, 0.328, 12.037], [1.683, 0.453, 19.324], [10.442, 7.857, 11.48], [3.526, 3.484, 9.515], [1.594, 2.156, 5.592], [10.28, 0.24, 5.946], [2.362, 7.375, 8.617], [5.274, 8.084, 9.081], [0.479, 1.551, 11.643], [8.092, 7.309, 8.134], [8.33, 1.609, 9.309], [2.039, 3.583, 11.467], [7.119, 3.581, 10.404], [3.715, 9.208, 7.391], [6.277, 4.856, 10.829], [7.315, 7.929, 10.609], [5.203, 6.975, 5.749], [2.918, 5.918, 10.834], [8.313, 3.641, 7.718], [10.304, 3.979, 12.548], [7.616, 7.171, 11.982], [0.012, 2.103, 7.743], [0.185, 6.422, 7.566], [4.516, 6.73, 7.189], [3.172, 1.799, 5.87], [5.078, 5.465, 5.124], [3.427, 1.845, 7.48], [0.104, 7.402, 9.997], [10.15, 3.398, 9.92], [3.462, 0.288, 5.313], [4.916, 3.97, 7.436], [5.46, 5.317, 17.104], [6.574, 1.364, 11.356], [9.313, 2.744, 8.611], [2.707, 7.01, 11.986], [0.502, 9.185, 8.051], [8.319, 9.998, 20.327], [4.201, 4.701, 22.117], [1.725, 2.945, 23.874], [4.534, 6.45, 23.928], [9.784, 2.943, 23.929], [1.725, 6.448, 23.875], [7.112, 5.622, 12.002], [9.439, 6.094, 18.705], [3.091, 9.947, 22.401], [6.974, 9.949, 23.873], [5.679, 8.196, 23.503], [0.427, 4.693, 23.504], [4.201, 1.198, 22.117], [1.673, 8.198, 21.916], [0.426, 8.194, 23.503], [5.466, 7.755, 18.873], [8.728, 7.999, 18.369], [0.43, 1.194, 23.504], [8.342, 9.946, 22.401], [5.782, 2.349, 18.622], [2.891, 3.982, 14.364], [9.454, 1.195, 22.116], [5.835, 9.414, 15.266], [6.924, 8.194, 21.916], [0.714, 6.981, 17.822], [1.725, 9.946, 23.874], [3.033, 8.058, 18.316], [6.975, 6.449, 23.876], [2.815, 1.162, 15.06], [4.769, 10.001, 16.731], [3.864, 2.736, 18.457], [7.756, 3.069, 20.318], [7.894, 5.33, 15.057], [1.513, 7.981, 19.677], [1.655, 4.622, 19.836], [3.09, 6.45, 22.402], [5.676, 1.196, 23.504], [4.533, 9.947, 23.928], [6.971, 2.946, 23.873], [8.976, 9.965, 17.676], [7.131, 8.429, 19.742], [9.784, 6.444, 23.926], [1.674, 4.697, 21.918], [5.592, 10.144, 20.106], [8.34, 2.944, 22.402], [8.341, 6.445, 22.401], [4.531, 2.95, 23.929], [0.575, 9.751, 18.966], [0.912, 1.864, 19.183], [0.442, 5.895, 15.272], [9.451, 4.692, 22.117], [2.893, 4.546, 18.216], [3.091, 2.949, 22.401], [6.923, 1.196, 21.917], [7.78, 4.832, 18.376], [5.676, 4.698, 23.505], [10.246, 2.498, 17.584], [6.921, 4.698, 21.918], [7.922, 6.36, 20.265], [1.674, 1.199, 21.916], [9.452, 8.196, 22.114], [4.212, 6.204, 18.393], [2.839, 6.335, 20.174], [2.675, 9.882, 20.206], [7.067, 1.105, 19.707], [3.03, 0.844, 18.345], [4.202, 8.199, 22.115], [9.784, 9.944, 23.928], [4.393, 9.577, 18.59], [5.287, 4.97, 19.657], [1.219, 10.548, 15.21], [8.688, 1.364, 18.348], [9.905, 4.104, 14.593], [6.847, 7.693, 13.357], [5.05, 2.316, 13.589], [4.272, 9.243, 14.061], [3.006, 3.09, 20.271], [9.182, 7.246, 12.302], [6.639, 6.45, 14.613], [1.388, 8.653, 15.648], [8.711, 2.35, 14.001], [6.965, 4.682, 20.015], [7.926, 1.028, 14.748], [-0.005, 0.541, 16.704], [6.808, 1.853, 15.853], [7.036, 9.938, 18.197], [1.399, 7.014, 16.19], [6.678, 3.783, 16.628], [8.853, 3.528, 16.504], [0.039, 4.305, 18.622], [3.655, 5.515, 14.68], [4.401, 2.948, 16.417], [0.227, 6.416, 20.185], [3.792, 2.536, 14.818], [0.653, 2.922, 15.808], [6.204, 7.593, 15.853], [6.623, 0.266, 13.687]]}, "run_times": ["melt and quench of 2 cells with the learned potential PET-MAD, 64 runs (169 atoms): 3,075 to 6,263 s each on 4 vCPUs (AMD EPYC, Intel Xeon).", "r²SCAN relaxation, 128 runs (169 atoms): 196 to 2,552 s each on 16 vCPUs (AMD EPYC, Intel Xeon).", "HSE06 single point, 4 runs (169 atoms): 433 to 587 s each on 16 vCPUs (AMD EPYC)."]}